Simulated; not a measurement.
{"formula": "V2Mo2O11", "space_group": "R-3m", "property": "relaxed structure and formation energy", "method": {"name": "r²SCAN+rVV10", "program": "dft", "known_error": "On layered crystals in our tests, it missed measured formation enthalpies by 0.08 eV per atom and volumes by 1.9% on average. Its competing phases and elements may have used any of our builds. Put on one zero, their energies agreed within 0.13 meV per atom in nine of ten, but about one magnetic run in fifty ended in another state."}, "notes": ["The hull is built from a list of measured and predicted phases of these elements, in the same method. Most of those were relaxed by a learned potential and then loosely by DFT, which in a few left the potential's cell as it was.", "In our tests the cohesive energies of 22 transition metals missed by 0.4 eV per atom on average, and a compound carries its elements' errors in proportion.", "A label such as O1 counts that element's sites, in the structure's order.", "The formation energy is relative to bcc V, bcc Mo and O₂ molecules.", "Our list of phases has no other structure of this formula, so none was compared."], "caution": "Some of these results are doubtful; see the notes after them.", "values": {"formation_energy_eV_per_atom": -2.17, "energy_above_hull_meV_per_atom": 117, "cohesive_energy_eV_per_atom": 5.72, "band_gap_eV": 0.95, "gap_is_direct": true, "least_direct_gap_eV": 0.95, "density_g_per_cm3": 3.8, "volume_Å3_per_atom": 13.69, "magnetic_order": "none", "dimensions_of_bonding": 2, "is_polar": false, "nearest_neighbours_Å": {"Mo–O": 1.71, "V–O": 1.79}, "neighbours": {"V": "6 O (3 at 1.79 and 3 at 1.92 Å) [VO₆ octahedron, angles 82 to 98°]", "Mo": "4 O (1 at 1.71 and 3 at 1.77 Å) [MoO₄ tetrahedron]", "O1": "1 Mo at 1.71 Å", "O2": "2 V at 1.79 Å (180° apart)", "O3": "1 Mo at 1.77 Å and 1 V at 1.92 Å (Mo–O–V 160°)"}, "shortest_distances_of_other_pairs_Å": {"V–V": 3.58, "V–Mo": 3.64}, "lowest_mixture_of_other_formulas": [{"formula": "MoO3", "space_group": "P2_1/c", "share_of_atoms": 0.533, "formation_energy_eV_per_atom": -2.094}, {"formula": "V2O5", "space_group": "P4/n", "share_of_atoms": 0.467, "formation_energy_eV_per_atom": -2.507, "structure_is_from": "our own calculations"}], "energy_above_that_mixture_meV_per_atom": 117}, "structure": {"cell": {"a": 5.393, "c": 24.456}, "sites": [["V", "6c", 0, 0, 0.1304], ["Mo", "6c", 0, 0, 0.387], ["O", "6c", 0, 0, 0.317], ["O", "9d", 0.5, 0, 0.5], ["O", "18h", 0.1559, 0.8441, 0.0795]], "relaxed_in": "r²SCAN+rVV10", "before_relaxation": {"source": "a calculated one from the Open Quantum Materials Database", "space_group": "R-3m", "cell": {"a": 5.43, "c": 24.099}, "sites": [["V", "6c", 0, 0, 0.1292], ["Mo", "6c", 0, 0, 0.3855], ["O", "6c", 0, 0, 0.3136], ["O", "9d", 0.5, 0, 0.5], ["O", "18h", 0.1547, 0.8453, 0.0777]]}}, "notes_on_the_results": {"notes": ["DFT reaches this structure both by itself and after a learned potential has taken the relaxation's first steps. No distortion of lower symmetry was looked for, except any that an order of spins or orbitals brings, so the crystal may be unstable against one.", "Through its 6 O, V shares corners with 3 V (V–O–V 180°) and 3 Mo. Through its 4 O, Mo shares corners with 3 V.", "The strongest bonds, judged by their lengths, form layers, and the shortest contact between those is O–O at 3.11 Å.", "The MoO₃ in the mixture lies 24 meV per atom below a measured form, which is in space group Pnma (COD 9014987).", "The V₂O₅ in the mixture lies 13 meV per atom below a measured form, which is in space group Pmmn (COD 2020756).", "No lower state came from starting with parallel spins.", "The band gap is direct, at Γ. The valence bands are as high at the zone-boundary point k = (0, 0, 1.5), to within 0.01 eV. Here k is in the reciprocal axes of the conventional cell.", "At its size, the gap in r²SCAN+rVV10 is typically 20 to 40% too narrow, by our tests, and can be under half the real one."]}, "run_times": {"relaxation_and_ground_state": ["The learned potential PET-OMat, first guess at the structure, which DFT may not use (15 atoms): 8 s on 4 vCPUs (Intel Xeon).", "r²SCAN+rVV10 single point, 6 runs (15 atoms): from 5 s (64 k-points, spin-polarised, light settings) to 18 s (256 k-points) on 4 vCPUs (Intel Xeon), summing to 64 s.", "r²SCAN+rVV10 relaxation, 4 runs (15 atoms): from 6 s (49 k-points, 6 steps) to 51 s (196 k-points, 2 steps) on 4 vCPUs, summing to 88 s.", "r²SCAN+rVV10 single point with band energies, 2 runs (15 atoms, 108 k-points): 9 s (bands at 26 k-points) and 16 s (bands at 90 k-points) on 4 vCPUs (Intel Xeon 6975P-C).", "Together these used 12 vCPU-minutes."]}}